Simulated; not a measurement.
{"series": "one dangling bond's passivants (at H162, a dangling bond on N, backed by three Ga) in a stack of Si₃N₄ on the polar faces of GaN, by the passivant", "what_changes": "the passivant", "about": "These values are gathered from the members' own records, and the series may have further members that aren't given here. A pair of members is compared in the methods that have both. The methods disagree on it if two put it in opposite orders, each by more than any stated margin, and it's otherwise too close to tell if one is within that margin. Signs are counted likewise. A percentage is null where the mean size is within the margin. Agreement between methods doesn't show that they're right.", "quantities": [{"quantity": "the binding energy against the free atoms or radicals, in eV, with the Fermi level at mid-gap in GaN", "methods_and_checks": ["Plane-wave PAW DFT, with waves that fade out about a cutoff of 510 eV and end at 561, the one k-point (¼, ¼, ¼) and 0.01 eV of Gaussian smearing. The meta-GGA r²SCAN and the screened hybrid HSE06 each relaxed all the atoms, at a fixed lattice. The learned potential PET-MAD proposed the forms. Each defect is in its lowest held charge, and a group such as OH is whole unless a note says otherwise. A layer's band edges are calculated apart, in the same functional on a k-mesh, and lined up by the potential at its inner atoms. They are the bulk material's, and lack a thin layer's confinement, though a monolayer's are those of the lone sheet. A crystal's have r²SCAN's shift from spin–orbit coupling, which nothing else has, and a glass's lie in the tails of its bands. Against 10 measured activation energies of H₂'s reaction with dangling bonds and of the H's loss, with zero-point terms, HSE06 was 0.35 eV off on average (16% of their size). That missed our marks, but beat predicting no change between like cases. The others' mean misses were: HISS 0.36 eV (17%), r²SCAN 0.39 eV (18%). At the Si and Ge of a channel, its barriers counted from H₂ in the gas were on average 0.33 eV too low (21%), and its energies to free an H atom 0.48 eV too high (18%). Some of the measured barriers count from H₂ dissolved in the oxide, which could move that first error by 0.1 eV (6%) either way. Those are all in Si, SiGe, SiC or SiO₂, and no other material's, passivant's or step's energy was checked. r²SCAN's anharmonic X–H stretches were on average 2.6% from 12 measured ones, some of them on free surfaces. That failed our check, as it did no better between like cases than predicting no change. Against 10 measured levels of dangling bonds at Si and SiC under SiO₂, HSE06 was 0.58 eV off on average (28% of the gap). That failed our check, as it did no better between like cases than predicting no change. On Si its +1/0 levels were on average 0.31 eV too low (28%), and its 0/−1 levels 0.13 eV too high (12%). On SiC those of a C adatom over a second-layer C, which may not be the measured centre, were 2.01 eV too high (62%). On the hollow site, which was tried afterwards, its +1/0 level was 0.43 eV too low (13%), and its 0/−1 level 0.92 eV too high (28%). Against 46 measured levels of main-group defects in bulk crystals, placed in the middle of such stacks' channels, HSE06 gave a value for 43, and was 0.13 eV off on average (7% of the gap). That missed our marks, but beat predicting no change between like cases. Against 24 measured levels of transition metals placed likewise, HSE06 was 0.18 eV off on average (13% of the gap). That passed our check. Against 9 measured levels in insulators, which are less surely assigned, HSE06 gave a value for 7, and was 0.54 eV off on average (8% of the insulator's calculated gap), mostly too low. That missed our marks, but beat predicting no change between like cases. Against 36 measured valence offsets at insulators, HSE06 was 0.73 eV off on average (36% of their size), mostly too low. That missed our marks, but beat predicting no change between like cases. HSE06's isotropic hyperfine couplings were a median of 22% from 9 measured ones. That missed our marks, but beat predicting no change between like cases. For Si₃N₄ on the polar faces of GaN, the HSE06 barrier for holes from amorphous Si₃N₄ into GaN, at its (0001) face, is 0.10 eV (23%) over the median of 4 laboratories' measurements, which span 1.6 eV. For Si₃N₄ on the polar faces of GaN, the HSE06 barrier for holes from GaN into amorphous Si₃N₄, at its (000-1) face, is 0.51 eV (11% of the latter layer's calculated gap) under the median of 2 laboratories' measurements. At the nitride's K centre (a dangling bond on Si with three N behind it), HSE06 had the neutral's spin on that Si, as measured, at 6 of 6 sites, and the measured negative U at 2 of 6 sites (with no value at 1). The mean of its two levels was 1.22 eV too low (27% of the gap). This is no independent check. "], "members": [{"member": "F", "note": "At mid-gap HSE06 has the charge −1 when bare, and −2 with the passivant. The stack was built round an H atom at this site, so a larger passivant may have less room than one that was there as the insulator grew. In HSE06's charge −1 the passivant has left the defect's own atoms, and bonds to Si216. In HSE06's charge −2 the passivant has left the defect's own atoms, and bonds to Si216. With the passivant: In HSE06's charge −1 and −2 every held start rebonded, so that the defect left the site at which it was made, or spread into the glass. A level to a charge that stayed includes that rearrangement, which needn't be undone when the carrier returns. With the passivant: In r²SCAN charge 0 lies 0.47 eV lower, by its relaxation alone, once the defect has moved to a site nearby, which isn't counted here.", "HSE06": 3.01, "HISS": 3.16, "r²SCAN": 3.4}, {"member": "H", "note": "At mid-gap HSE06 has the charge −1 when bare, and 0 with the passivant.", "HSE06": 4.57, "HISS": 4.62, "r²SCAN": 4.42}], "agreement": {"margin": 0.05, "all methods": {"on_each_member's_sign": {"agree": 2, "disagree": 0}, "on_each_pair's_order": {"agree": 1, "disagree": 0}}, "HISS against HSE06": {"on_each_member's_sign": {"agree": 2, "disagree": 0}, "on_each_pair's_order": {"agree": 1, "disagree": 0}, "mean_difference": 0.1, "mean_absolute_difference_as_percent_of_the_mean_size": 2.6, "mean_absolute_difference_in_changes_between_members_as_percent_of_their_mean_size": 6.4}, "r²SCAN against HSE06": {"on_each_member's_sign": {"agree": 2, "disagree": 0}, "on_each_pair's_order": {"agree": 1, "disagree": 0}, "mean_difference": 0.12, "mean_absolute_difference_as_percent_of_the_mean_size": 7.1, "mean_absolute_difference_in_changes_between_members_as_percent_of_their_mean_size": 34.6}}}, {"quantity": "the energy that passivation takes up, in eV, with atoms exchanged with their elements and the Fermi level at mid-gap in GaN", "methods_and_checks": ["Plane-wave PAW DFT, with waves that fade out about a cutoff of 510 eV and end at 561, the one k-point (¼, ¼, ¼) and 0.01 eV of Gaussian smearing. The meta-GGA r²SCAN and the screened hybrid HSE06 each relaxed all the atoms, at a fixed lattice. The learned potential PET-MAD proposed the forms. Each defect is in its lowest held charge, and a group such as OH is whole unless a note says otherwise. A layer's band edges are calculated apart, in the same functional on a k-mesh, and lined up by the potential at its inner atoms. They are the bulk material's, and lack a thin layer's confinement, though a monolayer's are those of the lone sheet. A crystal's have r²SCAN's shift from spin–orbit coupling, which nothing else has, and a glass's lie in the tails of its bands. Against 10 measured activation energies of H₂'s reaction with dangling bonds and of the H's loss, with zero-point terms, HSE06 was 0.35 eV off on average (16% of their size). That missed our marks, but beat predicting no change between like cases. The others' mean misses were: HISS 0.36 eV (17%), r²SCAN 0.39 eV (18%). At the Si and Ge of a channel, its barriers counted from H₂ in the gas were on average 0.33 eV too low (21%), and its energies to free an H atom 0.48 eV too high (18%). Some of the measured barriers count from H₂ dissolved in the oxide, which could move that first error by 0.1 eV (6%) either way. Those are all in Si, SiGe, SiC or SiO₂, and no other material's, passivant's or step's energy was checked. r²SCAN's anharmonic X–H stretches were on average 2.6% from 12 measured ones, some of them on free surfaces. That failed our check, as it did no better between like cases than predicting no change. Against 10 measured levels of dangling bonds at Si and SiC under SiO₂, HSE06 was 0.58 eV off on average (28% of the gap). That failed our check, as it did no better between like cases than predicting no change. On Si its +1/0 levels were on average 0.31 eV too low (28%), and its 0/−1 levels 0.13 eV too high (12%). On SiC those of a C adatom over a second-layer C, which may not be the measured centre, were 2.01 eV too high (62%). On the hollow site, which was tried afterwards, its +1/0 level was 0.43 eV too low (13%), and its 0/−1 level 0.92 eV too high (28%). Against 46 measured levels of main-group defects in bulk crystals, placed in the middle of such stacks' channels, HSE06 gave a value for 43, and was 0.13 eV off on average (7% of the gap). That missed our marks, but beat predicting no change between like cases. Against 24 measured levels of transition metals placed likewise, HSE06 was 0.18 eV off on average (13% of the gap). That passed our check. Against 9 measured levels in insulators, which are less surely assigned, HSE06 gave a value for 7, and was 0.54 eV off on average (8% of the insulator's calculated gap), mostly too low. That missed our marks, but beat predicting no change between like cases. Against 36 measured valence offsets at insulators, HSE06 was 0.73 eV off on average (36% of their size), mostly too low. That missed our marks, but beat predicting no change between like cases. HSE06's isotropic hyperfine couplings were a median of 22% from 9 measured ones. That missed our marks, but beat predicting no change between like cases. For Si₃N₄ on the polar faces of GaN, the HSE06 barrier for holes from amorphous Si₃N₄ into GaN, at its (0001) face, is 0.10 eV (23%) over the median of 4 laboratories' measurements, which span 1.6 eV. For Si₃N₄ on the polar faces of GaN, the HSE06 barrier for holes from GaN into amorphous Si₃N₄, at its (000-1) face, is 0.51 eV (11% of the latter layer's calculated gap) under the median of 2 laboratories' measurements. At the nitride's K centre (a dangling bond on Si with three N behind it), HSE06 had the neutral's spin on that Si, as measured, at 6 of 6 sites, and the measured negative U at 2 of 6 sites (with no value at 1). The mean of its two levels was 1.22 eV too low (27% of the gap). This is no independent check. "], "members": [{"member": "F", "note": "At mid-gap HSE06 has the charge −1 when bare, and −2 with the passivant. The stack was built round an H atom at this site, so a larger passivant may have less room than one that was there as the insulator grew. In HSE06's charge −1 the passivant has left the defect's own atoms, and bonds to Si216. In HSE06's charge −2 the passivant has left the defect's own atoms, and bonds to Si216. With the passivant: In HSE06's charge −1 and −2 every held start rebonded, so that the defect left the site at which it was made, or spread into the glass. A level to a charge that stayed includes that rearrangement, which needn't be undone when the carrier returns. With the passivant: In r²SCAN charge 0 lies 0.47 eV lower, by its relaxation alone, once the defect has moved to a site nearby, which isn't counted here.", "HSE06": -2.24, "HISS": -2.51, "r²SCAN": -2.54}, {"member": "H", "note": "At mid-gap HSE06 has the charge −1 when bare, and 0 with the passivant.", "HSE06": -2.31, "HISS": -2.36, "r²SCAN": -2.09}, {"member": "O in place of the N", "note": "At mid-gap HSE06 has the charge −1 when bare, and 0 with the passivant.", "HSE06": -4.13, "HISS": -4.21, "r²SCAN": -3.96}], "agreement": {"margin": 0.05, "all methods": {"on_each_member's_sign": {"agree": 3, "disagree": 0}, "on_each_pair's_order": {"agree": 2, "disagree": 1}}, "HISS against HSE06": {"on_each_member's_sign": {"agree": 3, "disagree": 0}, "on_each_pair's_order": {"agree": 2, "disagree": 1}, "mean_difference": -0.133, "mean_absolute_difference_as_percent_of_the_mean_size": 4.6, "mean_absolute_difference_in_changes_between_members_as_percent_of_their_mean_size": 11.6}, "r²SCAN against HSE06": {"on_each_member's_sign": {"agree": 3, "disagree": 0}, "on_each_pair's_order": {"agree": 2, "disagree": 1}, "mean_difference": 0.03, "mean_absolute_difference_as_percent_of_the_mean_size": 7.9, "mean_absolute_difference_in_changes_between_members_as_percent_of_their_mean_size": 27.5}}}]}